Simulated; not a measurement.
{"formula": "MgFe2O4", "space_group": "Imma", "property": "the elastic constants, and the bulk, shear and Young's moduli", "method": {"name": "small strains, starting from the crystal as relaxed in r²SCAN", "program": "VASP 6.6.1", "run_in": "r²SCAN", "as_run": ["VASP strained the relaxed crystal, in r²SCAN."], "by_quantity": ["elastic constant C₁₁, elastic constant C₁₂, elastic constant C₁₃, elastic constant C₃₃, elastic constant C₄₄, elastic constant C₆₆: r²SCAN; in the model cell's axes, which needn't be the real crystal's"], "in_general": "The cell is strained slightly along each independent direction, its atoms are relaxed, and the elastic constants are read from the stresses, in the ground state's own method and magnetic order. The moduli are Hill's means for a dense polycrystal at 0 K. They say how a perfect crystal gives at first, and nothing of when it yields or breaks. Our DFT code, VASP or ABINIT gives the forces and stresses, and our own scripts fit the constants to them. Outside our DFT code they also relax the atoms, and they correct VASP's stress for its cutoff.", "caveats": ["The real crystal is a cubic spinel that is mostly inverse, with Mg and Fe mixed on the octahedral sites. This is an ordered model of the wholly inverse one, in Imma, whose a and b axes lie at 45° to the cube's."]}, "notes": ["VASP strained the relaxed crystal, in r²SCAN."], "values": {"bulk_modulus_in_GPa": 184, "shear_modulus_in_GPa": 83, "Young's_modulus_in_GPa": 217}, "structure": {"cell": {"a": 5.885, "b": 5.918, "c": 8.323}, "sites": [["Mg", "4a", 0, 0, 0], ["Fe", "4c", 0.25, 0.25, 0.25], ["Fe", "4e", 0, 0.25, 0.6203], ["O", "8h", 0, 0.0123, 0.249], ["O", "8i", 0.2413, 0.25, 0.0126]], "relaxed_in": "r²SCAN", "starting_structure": "a guess, made by putting its elements into the structure of NiFe2O4 from the Materials Project"}, "notes_on_the_results": {"notes": ["Elastic constants in GPa (atoms relaxed under strains of about 1%, x along a and y in the plane of a and b): C₁₁ = 304, C₁₂ = 107, C₁₃ = 135, C₂₂ = 302, C₂₃ = 147, C₃₃ = 272, C₄₄ = 99.3, C₅₅ = 99.9, C₆₆ = 63.7.", "A polycrystal, by Hill's mean: bulk modulus 184 GPa, shear modulus 83.3 GPa, Young's modulus 217 GPa, Poisson's ratio 0.30."]}, "run_times": {"this_calculation": ["The learned potential PET-OMat, finite-difference Hessian to precondition DFT's relaxation, 7 runs (14 atoms): 9 to 12 s each on 4 vCPUs (AMD EPYC), summing to 71 s.", "VASP, r²SCAN relaxation in a fixed cell for the elastic constants, 6 runs (14 atoms, 7×7×7 k-mesh, spin-polarised): from 14 min (3 steps) to 29 min (4 steps) on 32 vCPUs (AMD EPYC), summing to 2.1 h.", "VASP, r²SCAN relaxation in a fixed cell for the elastic constants (14 atoms, 7×7×7 k-mesh, spin-polarised, 2 steps): 16 min on 16 vCPUs (Intel Xeon).", "Together these used 70 vCPU-hours."]}}